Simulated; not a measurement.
{"formula": "HfVAs", "space_group": "Pnma", "property": "electric field gradients and quadrupole couplings", "method": {"name": "r²SCAN", "program": "dft", "known_error": "In our tests on 74 crystals, none a known magnet or with a U, 83 quadrupole couplings lay typically 10% from the measured ones, but small ones can be far off, and in four salts with nearly degenerate d orbitals Fe's Mössbauer splittings were mostly 1.6 to 3 times too large."}, "notes": ["The gradients are for atoms at rest. Vzz is the tensor's principal value of largest size. A coupling is the size of eQVzz/h, for the isotope's tabulated quadrupole moment Q (Stone, IAEA, INDC(NDS)-0833, 2021).", "Spin–orbit coupling is left out, which can move the gradients at and beside Hf. In our tests it moved some heavy elements' by next to nothing, and Bi's in Bi₂Se₃ by over half.", "The gradients are those of the magnetic state, whose order, uneven filling of the orbitals or slight distortion can give a site a gradient or an asymmetry that the structure's symmetry forbids. Where it makes a site's atoms differ, the largest is given. An NQR line leaves out the hyperfine field of that order, which would split it."], "caution": "Some of these results are doubtful; see the notes after them.", "structure": {"cell": {"a": 6.738, "b": 3.561, "c": 8.078}, "sites": [["Hf", "4c", 0.0442, 0.25, 0.1672], ["V", "4c", 0.1279, 0.25, 0.5584], ["As", "4c", 0.2567, 0.25, 0.861]], "relaxed_in": "r²SCAN", "starting_structure": "a calculated one, made by putting other elements into a structure from the Materials Project or the Crystallography Open Database and relaxing it with the learned potential PET-OMat"}, "values": {"sites": {"Hf": {"Vzz_1e21_V_per_m2": 5.68, "asymmetry": 0.99, "isotope": "177Hf", "quadrupole_coupling_size_MHz": 463, "highest_NQR_line_MHz": 88.8}, "V": {"Vzz_1e21_V_per_m2": -2.73, "asymmetry": 0.06, "isotope": "51V", "quadrupole_coupling_size_MHz": 3.44, "highest_NQR_line_MHz": 0.736}, "As": {"Vzz_1e21_V_per_m2": -3.24, "asymmetry": 0.9, "Vzz_axis": "along b", "isotope": "75As", "quadrupole_coupling_size_MHz": 24.4, "highest_NQR_line_MHz": 13.7}}}, "ground_state": {"method": "r²SCAN", "program": "dft", "energy_above_hull_meV_per_atom": 0, "magnetic_order": "antiferromagnetic", "kind_of_order_is_decided_in_this_method": false}, "notes_on_the_results": {"notes": ["By Löwdin's projections, As's p orbital along the axis of Vzz holds 1.28 electrons, and the two across it 1.27 each on average. These counts move charge from anions to cations, so they compare only between sites with like neighbours, and to about 0.03 electron. In our tests an imbalance of under 0.2 electron followed the gradient poorly.", "At Hf and V, a coarser mesh of k-points may change the gradient by up to a quarter, or by 0.04 × 10²¹ V/m² where it is small.", "Where the asymmetry is near 1, Vzz's sign and axis say little.", "The remaining notes are on the crystal's structure and ground state.", "The magnetic order is undecided, since the lowest states are too close to rank with confidence. Only some starts reach its moments, and DFT often gives such a metal moments that the real one lacks, so this one's may not be real."]}, "run_times": {"this_property": ["r²SCAN single point with electric field gradients, 2 runs (12 atoms, spin-polarised): 1.9 min (420 k-points) and 3.2 min (980 k-points) on 16 vCPUs (AMD EPYC).", "r²SCAN single point (12 atoms, 420 k-points, spin-polarised): 2.2 min on 16 vCPUs (AMD EPYC).", "Together these used 2.0 vCPU-hours."]}}